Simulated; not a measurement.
{"formula": "K2Ag2SnTe4", "space_group": "Fmm2", "property": "effective masses", "method": {"name": "r²SCAN+rVV10 without spin–orbit coupling or phonons, as the bare bands' conductivity masses, averaged over each edge's carriers at 300 K", "program": "The DFT code and BoltzTraP2 26.3.1"}, "notes": ["A carrier's mass is the harmonic mean over directions.", "The distance to the next band is the least at one k-point, among the states within 0.1 eV of the edge.", "Coordinates of k are in the reciprocal axes of the conventional cell.", "The remaining notes are on the crystal's structure and ground state.", "r²SCAN+rVV10 puts Cu's and Ag's filled d levels too high, so such a compound's gap is typically 0.6 to 1.1 eV too narrow, and can close."], "caution": "Some of these results are doubtful; see the notes after them.", "values": {"electron_mass_mₑ": 0.38, "electron_masses_by_direction_mₑ": {"along a": 0.32, "along c": 0.36, "along b": 0.5}, "electron_density_of_states_mass_mₑ": 0.37, "effective_density_of_conduction_states_at_300_K_per_cm3": 5.6e+18, "conduction_bottom_at": "zone-boundary point k = (1, 1, 0)", "distance_to_the_next_conduction_band_eV": 1.89, "hole_mass_mₑ": 0.56, "hole_masses_by_direction_mₑ": {"along b": 0.26, "along c": 1.1, "along a": 2.0}, "hole_density_of_states_mass_mₑ": 0.83, "effective_density_of_valence_states_at_300_K_per_cm3": 1.9e+19, "valence_top_at": "zone-boundary point k = (1, 1, 0)", "distance_to_the_next_valence_band_eV": 0.26}, "structure": {"cell": {"a": 12.072, "b": 12.431, "c": 7.58}, "sites": [["K", "8b", 0.25, 0.25, 0], ["Ag", "8c", 0, 0.1133, 0.0958], ["Sn", "4a", 0, 0, 0.5197], ["Te", "8c", 0, 0.1761, 0.7451], ["Te", "8d", 0.1772, 0, 0.2828]], "relaxed_in": "r²SCAN+rVV10", "starting_structure": "a calculated one, made by putting other elements into a structure from the Materials Project or the Crystallography Open Database and relaxing it with the learned potential PET-OMat"}, "ground_state": {"method": "r²SCAN+rVV10", "program": "dft", "energy_above_hull_meV_per_atom": 1, "magnetic_order": "none"}, "notes_on_the_results": {"notes": ["The gap of these bands, 0.54 eV, is well under HSE06's with spin–orbit coupling, 0.99, so a light band's mass is probably too light."], "on_the_method": {"known_error": "These bands' gap is far from HSE06's, which our tests don't cover, and a light band's mass can then be off by a factor of two or more."}}, "run_times": {"this_property": ["r²SCAN+rVV10 single point with band energies, 6 runs (9 atoms, 72 k-points): from 11 s (bands at 46 k-points) to 86 s (bands at 320 k-points) on 16 vCPUs (Intel Xeon), summing to 4.2 min.", "BoltzTraP2, band interpolation and Boltzmann transport (9 atoms, 4 bands, 616 irreducible k-points): 20 s on 4 vCPUs (AMD EPYC).", "Together these used 68 vCPU-minutes."]}}